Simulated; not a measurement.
{"formula": "RbTiO(PO4)", "space_group": "Pna2_1", "property": "relaxed structure and ground state", "method": {"name": "r²SCANh", "program": "dft", "in_general": "The crystal is relaxed with density functional theory in a plane-wave PAW code, using r²SCANh, a hybrid of r²SCAN with a tenth of exact exchange, with spin. DFT starts from a learned potential's guess (PET-MAD or PET-OMat) where that lies near the starting structure, and from the starting structure too where the guess goes far. A few collinear magnetic orders are tried wherever a moment survives, and the relaxation keeps the starting symmetry unless such an order lowers it. All this is at 0 K, for perfectly ordered crystals, without zero-point energy, spin–orbit coupling, a Hubbard U or long-range dispersion forces. Here r²SCAN relaxes each crystal first and searches its magnetic orders. r²SCANh then relaxes it again on a coarser k-mesh, and its energy is corrected to the usual mesh by the change that r²SCAN shows between the two. That leaves an error of about 2 meV per atom in an insulator, and up to 20 in a metal. Where both functionals give a crystal no moments and a gap of over 0.15 eV, and r²SCAN shows that the coarser mesh displaces its structure, that is corrected in the same way."}, "structure": {"cell": {"a": 12.946, "b": 6.507, "c": 10.521}, "sites": [["Rb", "4a", 0.1063, 0.1909, 0], ["Rb", "4a", 0.1165, 0.7834, 0.2481], ["Ti", "4a", 0.1289, 0.4991, 0.5675], ["Ti", "4a", 0.2468, 0.7629, 0.817], ["P", "4a", 0.0004, 0.3354, 0.3122], ["P", "4a", 0.1799, 0.003, 0.5599], ["O", "4a", 0.0139, 0.4806, 0.4243], ["O", "4a", 0.0142, 0.5386, 0.6893], ["O", "4a", 0.095, 0.8031, 0.8336], ["O", "4a", 0.0979, 0.2038, 0.2918], ["O", "4a", 0.1134, 0.1924, 0.5882], ["O", "4a", 0.1142, 0.8134, 0.5301], ["O", "4a", 0.221, 0.459, 0.4302], ["O", "4a", 0.2228, 0.5511, 0.6832], ["O", "4a", 0.2491, 0.4596, 0.1739], ["O", "4a", 0.249, 0.5439, 0.9446]], "relaxed_in": "r²SCANh", "starting_structure": "a measured one from the Crystallography Open Database", "before_relaxation": {"space_group": "Pna2_1", "cell": {"a": 12.963, "b": 6.503, "c": 10.561}, "sites": [["Rb", "4a", 0.1055, 0.1921, 0], ["Rb", "4a", 0.115, 0.7835, 0.2488], ["Ti", "4a", 0.1271, 0.4997, 0.5745], ["Ti", "4a", 0.2483, 0.768, 0.8231], ["P", "4a", 0.0003, 0.3331, 0.3169], ["P", "4a", 0.1799, 0.0019, 0.5623], ["O", "4a", 0.0145, 0.4791, 0.4286], ["O", "4a", 0.0136, 0.5389, 0.6943], ["O", "4a", 0.0945, 0.8062, 0.8376], ["O", "4a", 0.0981, 0.2018, 0.2952], ["O", "4a", 0.1129, 0.1904, 0.5901], ["O", "4a", 0.1138, 0.8115, 0.5322], ["O", "4a", 0.222, 0.4607, 0.4315], ["O", "4a", 0.2226, 0.5451, 0.6845], ["O", "4a", 0.2479, 0.4579, 0.1743], ["O", "4a", 0.249, 0.5437, 0.9474]]}}, "values": {"volume_Å3_per_atom": 13.85, "density_g_per_cm3": 3.66, "band_gap_eV": 4.51, "least_direct_gap_eV": 4.51, "magnetic_order": "none"}, "measured": ["Measured at 293 K: a = 12.963 Å, b = 6.503 Å and c = 10.561 Å (Norberg et al., Acta Crystallographica B, 2003; COD 2103975). The relaxed volume is 0.5% smaller. In the measured cell, the relaxed fractional coordinates put every atom within 0.06 Å of its measured place."], "notes_on_the_results": {"notes": ["Relaxed RbTiO(PO₄): space group Pna2_1, 64 atoms in the primitive cell, 13.85 Å³ per atom, 3.66 g/cm³", "Neighbours: Rb1 and Rb2 have 9 O at 2.76 to 3.42 Å [1 more O at 3.72 to 3.81 Å]. Ti1 and Ti2 have 6 O at 1.75 to 2.12 Å [TiO₆ octahedron, uneven bonds, angles 82 to 101°]. P1 and P2 have 4 O at 1.52 to 1.55 Å. O1, O2, O4, O6, O9 and O10 have 1 P at 1.52 to 1.55 Å, 1 Ti at 1.96 to 2.12 Å (P–O–Ti 132 to 135°) and 2 Rb at 2.76 to 3.19 Å. O3 and O5 have 1 P at 1.53 to 1.54 Å, 1 Ti at 1.99 to 2.02 Å (P–O–Ti 134 to 136°) and 1 Rb at 3.08 to 3.42 Å. O7 has 2 Ti at 1.79 and 1.89 Å (139° apart) and 2 Rb at 2.80 and 3.16 Å. O8 has 2 Ti at 1.75 and 1.99 Å (137° apart) and 2 Rb at 2.80 and 3.07 Å. The shortest Rb–P distance is 3.35 Å, Ti–Ti 3.45 Å, Rb–Ti 3.66 Å and Rb–Rb 3.72 Å.", "Formation energy: −2.875 eV per atom, from bcc Rb (space group Im-3m), hcp Ti (space group P6_3/mmc), black P (space group Cmce; measured enthalpies start from red P or else from white P, which lies higher) and O₂ molecules.", "Magnetism: no moments.", "r²SCAN had relaxed the crystal to 13.96 Å³ per atom.", "Band gap (r²SCANh): 4.51 eV, direct, at the zone-boundary point k = (0, 0.5, 0.5). On this structure r²SCAN's gap is 3.60 eV, and direct. Here k is in the reciprocal axes of the conventional cell."]}, "run_times": {"this_calculation": ["The learned potential PET-MAD, first guess at the structure, which DFT may not use (64 atoms): 24 s on 4 vCPUs (Intel Xeon).", "r²SCAN single point, 3 runs (64 atoms): from 27 s (12 k-points, spin-polarised) to 75 s (54 k-points) on 16 vCPUs (AMD EPYC), summing to 2.5 min.", "r²SCAN single point (64 atoms, 4 k-points): 20 s on 4 vCPUs (AMD EPYC).", "r²SCAN relaxation (64 atoms, 12 k-points, 6 steps): 30 s on 16 vCPUs (AMD EPYC).", "r²SCANh relaxation (64 atoms, 4 k-points, 6 steps): 84 s on 16 vCPUs (AMD EPYC).", "r²SCAN single point with band energies, 3 runs (64 atoms, 12 k-points): from 39 s (bands at 20 k-points) to 75 s (bands at 39 k-points) on 16 vCPUs, summing to 2.7 min.", "r²SCANh single point (64 atoms, 8 k-points): 49 s on 32 vCPUs (Intel Xeon).", "Together these used 2.4 vCPU-hours."]}}